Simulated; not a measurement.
{"formula": "C13H13BrO3", "space_group": "Cc", "property": "band gap", "method": {"name": "HSE06, without phonons or spin–orbit coupling, but for the values that name the coupling", "program": "dft", "known_error": "In our tests on crystals of molecules or rare-gas atoms, HSE06's gap was 2 to 4.6 eV narrower than our G₀W₀'s and 3.8 narrower than one measured band gap, though 0.3 above one edge of absorption."}, "notes": ["Coordinates of k are in the reciprocal axes of the conventional cell."], "structure": {"cell": {"a": 7.133, "b": 15.43, "c": 10.409, "beta": 102.6}, "sites": [["C", "4a", 0, 0.0305, 0], ["C", "4a", -0.0021, 0.3865, 0.9258], ["C", "4a", 0.0236, 0.1834, 0.2649], ["C", "4a", 0.0495, 0.3139, 0.8623], ["C", "4a", 0.1159, 0.4118, 0.0439], ["C", "4a", 0.1802, 0.1054, 0.8728], ["C", "4a", 0.2164, 0.2675, 0.9149], ["C", "4a", 0.2685, 0.1889, 0.8478], ["C", "4a", 0.2813, 0.3663, 0.1003], ["C", "4a", 0.3197, 0.1918, 0.7119], ["C", "4a", 0.331, 0.2945, 0.0344], ["C", "4a", 0.3617, 0.2787, 0.6578], ["C", "4a", 0.4766, 0.1761, 0.8277], ["H", "4a", 0.0447, 0.3861, 0.3538], ["H", "4a", 0.1069, 0.0209, 0.5221], ["H", "4a", 0.141, 0.1571, 0.2249], ["H", "4a", 0.2379, 0.3222, 0.6365], ["H", "4a", 0.2628, 0.1395, 0.6455], ["H", "4a", 0.3709, 0.3875, 0.1926], ["H", "4a", 0.3694, 0.0769, 0.3839], ["H", "4a", 0.408, 0.268, 0.5659], ["H", "4a", 0.3864, 0.4881, 0.4161], ["H", "4a", 0.441, 0.4562, 0.5857], ["H", "4a", 0.4621, 0.2594, 0.0749], ["H", "4a", 0.456, 0.2076, 0.2713], ["H", "4a", 0.4718, 0.3671, 0.822], ["O", "4a", 0.0884, 0.1101, 0.972], ["O", "4a", 0.1009, 0.2538, 0.3526], ["O", "4a", 0.1892, 0.0392, 0.8108], ["Br", "4a", 0.0505, 0.4882, 0.6323]], "relaxed_in": "r²SCAN+rVV10", "starting_structure": "a measured one from the Crystallography Open Database"}, "values": {"band_gap_eV": 4.98, "gap_type": "direct", "valence_top_at": "Γ", "conduction_bottom_at": "Γ", "least_direct_gap_eV": 4.98, "band_gap_with_spin_orbit_eV": 4.98}, "ground_state": {"method": "r²SCAN+rVV10", "program": "dft", "energy_above_hull_meV_per_atom": 243, "band_gap_eV": 4.01, "magnetic_order": "none"}, "notes_on_the_results": {"notes": ["The valence bands are as high at a point near k = (0.45, 0, 0.27), to within 0.01 eV.", "Spin–orbit coupling doesn't change the gap in r²SCAN on this structure, and so is taken not to change HSE06's."]}, "run_times": {"this_property": ["HSE06 single point with band energies (60 atoms, 12 k-points, bands at 4 k-points): 37 s on 16 vCPUs (AMD EPYC).", "r²SCAN single point, 2 runs (60 atoms): 26 s (24 k-points) and 34 s (80 k-points) on 16 vCPUs (Intel Xeon).", "r²SCAN single point with band energies, 2 runs (60 atoms, 24 k-points): 27 s (bands at 46 k-points) and 32 s (bands at 23 k-points) on 16 vCPUs (Intel Xeon).", "r²SCAN+SOC single point with band energies (60 atoms, 24 k-points, with a search for the band edges over many further k-points): 3.5 min on 16 vCPUs (Intel Xeon).", "Together these used 97 vCPU-minutes.", "Of these, the runs added for a study of the band edges with spin–orbit coupling (methods run: r²SCAN, r²SCAN+SOC) used 87 vCPU-minutes.", "A calculation may also rest on runs that weren't added for it."]}}